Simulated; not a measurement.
{"formula": "Ca6Au2P", "space_group": "P2_1/c", "property": "orbital make-up of the electronic states", "method": {"name": "r²SCAN, with Löwdin's projections of the states", "program": "our DFT code", "known_error": "In our tests on 61 crystals, our DFT code and VASP agreed within 0.05 eV on a centre and 1 point on a share nine times in ten, but another choice of orbitals often changes a share by 10 to 60% of itself, and typically moves a centre by 0.1 eV, or by 0.3 for an early metal's d and 0.7 for a metal's p."}, "notes": ["Our DFT code projects the states on free atoms' orbitals, made orthogonal by Löwdin's method, and our own script averages over energy, so counts and shares are approximate.", "A shell's centre is the mean energy of the middle 80% of its filled states, over all its element's atoms, and its marks are the means around their 10% and 90% points. Its count includes its share of the bonds, so a formally empty shell has one too.", "Energies are from the Fermi level, and states are counted down to −12 eV, or −17 for P 3p. A shell may have gaps between its marks, so its centre is a mean and needn't be a level. Weight in a distant band can pull a mark far out, and the centre too.", "Densities of states are of both spins, and are converged to about 5%, except beside narrow peaks and in dips. Those at the Fermi level are averaged over about 0.1 eV, so beside a steep edge they take in its tail.", "The empty d shell of Ca is projected on for the shares, and not for the counts.", "The d shell of Ca is wide enough to take in part of the neighbours' states, so its weight at the Fermi level can be too high.", "These states are calculated without spin–orbit coupling, which would split Au 5d."], "caution": "Some of these results are doubtful; see the notes after them.", "values": {"filled_shells": {"Au 5d": {"electrons_per_atom": 9.9, "centre_eV": -4.67, "lower_mark_eV": -4.8, "upper_mark_eV": -4.5}, "P 3p": {"electrons_per_atom": 5.0, "centre_eV": -2.47, "lower_mark_eV": -3.1, "upper_mark_eV": -1.1}}, "states_at_the_fermi_level_per_eV_per_atom": 0.43, "mean_states_per_eV_per_atom_in_ranges_from_the_fermi_level": {"−1.5 to 0 eV": 0.45, "−0.3 to 0 eV": 0.45, "0 to 0.3 eV": 0.57, "0 to 1.5 eV": 0.82}, "shares_at_the_fermi_level_percent": {"Ca 3d": 51, "P 3p": 4, "Au 5d": 1, "the rest": 44}, "states_at_the_fermi_level_per_eV_per_atom_of_its_element": {"Ca 3d": 0.33, "Au 5d": 0.02, "P 3p": 0.16}}, "structure": {"cell": {"a": 7.033, "b": 7.739, "c": 12.335, "beta": 122.88}, "sites": [["Ca", "4e", 0.0969, 0.047, 0.2471], ["Ca", "4e", 0.2378, 0.6863, 0.0713], ["Ca", "4e", 0.3911, 0.1777, 0.065], ["Au", "4e", 0.3068, 0.1086, 0.76], ["P", "2a", 0, 0, 0]], "relaxed_in": "r²SCAN", "starting_structure": "a calculated one from the Alexandria database"}, "ground_state": {"method": "r²SCAN", "program": "our DFT code", "energy_above_hull_meV_per_atom": 83, "magnetic_order": "none"}, "notes_on_the_results": {"notes": ["Within 1.5 eV of the Fermi level the density of states, per eV and atom and averaged over about 0.1 eV, is highest (1.05) at +1.45 eV. Within 1.5 eV of the Fermi level it is lowest (0.31) at −1.10 eV.", "The rest of the states lies in shells that aren't named, such as most elements' outer s, or in no orbital, as between the atoms. At the Fermi level it is so large that the named shells are a poor description. Most metals' empty p shells aren't projected on, so their neighbours' counts and shares take in part of that weight."]}, "run_times": {"this_property": ["Our DFT code, r²SCAN single point with density of states, 2 runs (18 atoms, 100 k-points, 630-point k-mesh for the density of states): 2.1 to 2.5 min each on 16 vCPUs (Intel Xeon).", "Of these, the runs added for the analysis of the shells (methods run: r²SCAN) used 40 vCPU-minutes.", "Of these, the runs added for the analysis of the Fermi level (methods run: r²SCAN) used 34 vCPU-minutes.", "A calculation may also rest on runs that weren't added for it."]}}